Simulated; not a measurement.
{"material": "amorphous Sn₃₄In₃₁Al₂₇Ga₈ oxide", "family": "amorphous oxide semiconductors", "design": {"base": "Sn", "second": "Ga", "second_percent": 8, "third": "In", "third_percent": 31, "fourth": "Al", "fourth_percent": 27}, "nominal_atomic_percent": {"Al": 10.11, "Ga": 3.0, "In": 11.61, "O": 62.55, "Sn": 12.73}, "method": "One cell of this glass, which learned potentials quenched from the melt and DFT then relaxed. One cell's values scatter about the glass's. Springs kept the hot anions from pairing. So fast a quench leaves more disorder than a real glass has, and the composition may really crystallise or unmix. VASP then calculated the cells in r²SCAN+rVV10 at one k-point, without spin. A cell counts as relaxed if no force is over 0.15 eV/Å. A learned potential proposes how the ions follow a strain or a field, and directions in which it slides are pinned. That can leave one cell's modulus a fifth too high. The moduli are Voigt's averages, an upper bound. Neighbours are counted within 1.32 times the cation's usual distance to its three nearest anions, and their means are over the cations. The mean bond length averages each kind of bond's median. The formation energy is from the elements' crystals and molecules, whose runs had their own cutoff and k-meshes, with no correction. The electrons' responses are plain r²SCAN's. ε∞ is from our DFT code, by perturbation theory on a 3×3×3 mesh, with the cells as VASP had relaxed them. The ions' part of κ is VASP's, with Born charges from a finite field at one k-point. The spectrum is VASP's, of independent electrons on a 3×3×3 mesh, with the empty bands raised by HSE06's shift. Tauc's line is fitted where α is 30,000 to 200,000 per cm, and no gap is given where it ends well below the cells' lowest transitions. The index is at 633 nm, from our DFT code's ε∞, with that spectrum's dispersion.", "check_against_measurements": {"summary": "Against measurements on dense films and bulk glasses of oxides and oxynitrides, this method's mean error, and its root-mean-square error in a change, were: density 1% low and 5% (45 cases); Young's modulus 18% low and 21% (29 cases); index 1% high and 3% (34 cases); dielectric constant κ 3% low and 37% (76 cases); Tauc gap 13% low and 23% (31 cases, and 1 with no value). Over amorphous materials of all sorts, they were 1% high and 2% for 50 bond lengths, and 1% high and 13% for 53 coordination numbers. No formation energy or thermal conductivity was compared. Those cases had ε∞ from VASP's finite field at one k-point, so the index and κ with our DFT code's ε∞ haven't been compared with measurements.", "properties": {"density": {"bar": "met", "least_change_taken_as_resolved": "12%"}, "Young's modulus": {"bar": "missed, with an error in a change of 21% (23% among films), against a bar of 11% and 64% for predicting no change", "least_change_taken_as_resolved": "26%"}, "refractive index": {"bar": "missed, with an error in a change of 4.1% among films, against a bar of 3.5% and 19% for predicting no change", "least_change_taken_as_resolved": "7%"}, "dielectric constant κ": {"bar": "missed, with an error in a change of 37% (45% among films), against a bar of 15% and 90% for predicting no change", "least_change_taken_as_resolved": "57%"}, "mean bond length": {"bar": "missed, with an error in a change of 2.7% among films, against a bar of 2% and 22% for predicting no change", "least_change_taken_as_resolved": "4%"}, "mean coordination number": {"bar": "missed, with an error in a change of 13% (15% among films), against a bar of 10% and 69% for predicting no change", "least_change_taken_as_resolved": "17%"}}}, "atoms_in_the_cell": {"Al": 10, "Ga": 3, "In": 13, "O": 65, "Sn": 13}, "density_g_per_cm3": 6.01, "youngs_modulus_gpa": 148.625, "mean_coordination": 5.436, "mean_bond_length_angstrom": 2.039, "formation_energy_ev_per_atom": -2.139, "static_dielectric_constant": 12.602, "refractive_index": 2.044, "bulk_modulus_gpa": 137.994, "shear_modulus_gpa": 56.276, "electronic_dielectric_constant": 4.003, "hse06_gap_between_levels_at_gamma_ev": 2.45, "failures": [], "structure_from_the_learned_potential": {"cubic_cell_side_angstrom": 10.804, "positions_angstrom": {"Al": [[9.142, 7.552, 1.319], [4.211, 7.906, 1.21], [5.883, 2.284, 1.354], [8.055, 4.248, 10.157], [10.224, 0.897, 1.111], [4.974, 10.079, 10.415], [5.709, 3.849, 8.207], [10.639, 6.172, 9.504], [1.029, 2.204, 4.335], [4.682, 0.915, 7.67]], "Ga": [[4.423, 6.578, 4.143], [6.912, 4.41, 5.201], [7.295, 1.476, 9.716]], "In": [[9.652, 4.81, 3.509], [0.75, 5.095, 6.535], [2.721, 0.42, 1.953], [9.935, 9.033, 3.895], [6.928, 8.096, 4.361], [8.441, 1.798, 3.83], [7.679, 10.536, 6.816], [6.67, 5.474, 2.11], [3.363, 2.519, 9.923], [10.639, 10.724, 6.357], [1.1, 8.658, 0.723], [9.288, 9.362, 9.403], [8.731, 7.14, 6.979]], "O": [[9.801, 4.793, 10.28], [5.868, 2.06, 8.568], [10.614, 3.55, 7.6], [10.517, 6.421, 7.789], [3.028, 7.912, 8.243], [5.796, 0.638, 6.217], [1.697, 3.432, 5.396], [9.323, 1.303, 7.222], [5.3, 3.935, 1.971], [8.758, 2.66, 9.246], [7.337, 4.43, 8.47], [7.681, 4.043, 3.495], [7.54, 2.619, 5.674], [8.016, 7.523, 8.887], [2.773, 5.225, 7.111], [1.162, 0.503, 4.84], [1.287, 9.17, 6.617], [5.157, 7.123, 2.539], [6.143, 6.063, 4.599], [1.138, 0.693, 7.887], [7.03, 5.674, 0.008], [6.223, 9.958, 3.538], [4.1, 1.844, 1.145], [10.266, 7.408, 10.664], [10.348, 2.615, 1.289], [10.627, 7.871, 2.289], [8.47, 5.081, 6.096], [8.659, 6.021, 2.066], [5.405, 9.037, 9.001], [8.954, 10.677, 4.899], [1.995, 2.251, 2.857], [9.378, 9.29, 7.322], [8.137, 8.473, 2.705], [3.883, 0.357, 9.317], [1.325, 8.551, 4.035], [8.506, 9.028, 0.445], [6.197, 0.489, 0.405], [0.863, 9.283, 9.629], [10.195, 2.815, 4.203], [8.863, 7.66, 5.024], [1.296, 2.599, 9.943], [8.827, 0.468, 2.148], [7.547, 10.683, 8.892], [5.433, 4.135, 6.463], [9.935, 0.499, 10.226], [4.354, 6.828, 10.593], [6.467, 1.624, 2.913], [4.278, 2.684, 4.368], [3.945, 7.974, 5.284], [7.101, 2.914, 0.226], [2.515, 7.473, 1.742], [0.554, 5.092, 2.207], [0.79, 10.619, 1.59], [0.241, 5.92, 4.692], [6.582, 8.647, 6.37], [5.88, 8.707, 0.64], [3.575, 9.626, 0.745], [3.622, 10.645, 3.789], [2.692, 4.058, 0.784], [4.342, 4.226, 9.26], [3.507, 2.201, 7.478], [5.258, 6.474, 8.106], [3.082, 5.371, 3.755], [3.743, 10.169, 6.913], [1.495, 5.615, 9.811]], "Sn": [[2.193, 9.814, 8.334], [10.62, 1.827, 8.853], [8.666, 3.335, 7.198], [5.297, 0.831, 4.307], [6.264, 7.261, 9.794], [3.325, 6.002, 9.017], [3.436, 3.615, 2.564], [3.528, 3.585, 6.099], [0.687, 4.032, 0.499], [2.53, 9.641, 5.149], [1.358, 6.66, 3.182], [7.25, 9.998, 1.7], [4.787, 8.259, 7.206]]}}, "structure_relaxed_by_dft": {"cubic_cell_side_angstrom": 10.796, "positions_angstrom": {"Al": [[9.133, 7.546, 1.317], [4.208, 7.897, 1.214], [5.875, 2.288, 1.347], [8.056, 4.24, 10.138], [10.211, 0.89, 1.106], [4.956, 10.08, 10.412], [5.714, 3.849, 8.205], [10.636, 6.165, 9.505], [1.018, 2.214, 4.337], [4.678, 0.915, 7.671]], "Ga": [[4.416, 6.568, 4.151], [6.896, 4.386, 5.187], [7.297, 1.461, 9.712]], "In": [[9.623, 4.851, 3.569], [0.757, 5.095, 6.547], [2.712, 0.43, 1.958], [9.923, 9.014, 3.896], [6.909, 8.082, 4.342], [8.443, 1.811, 3.795], [7.679, 10.524, 6.795], [6.664, 5.459, 2.084], [3.352, 2.52, 9.923], [10.642, 10.719, 6.351], [1.107, 8.651, 0.722], [9.291, 9.344, 9.385], [8.731, 7.136, 6.957]], "O": [[9.798, 4.784, 10.281], [5.858, 2.06, 8.57], [10.613, 3.544, 7.604], [10.501, 6.413, 7.791], [3.032, 7.909, 8.246], [5.79, 0.635, 6.227], [1.694, 3.439, 5.397], [9.318, 1.301, 7.209], [5.289, 3.935, 1.967], [8.748, 2.656, 9.238], [7.347, 4.428, 8.442], [7.671, 4.026, 3.474], [7.521, 2.586, 5.657], [8.017, 7.521, 8.863], [2.783, 5.228, 7.113], [1.171, 0.513, 4.838], [1.293, 9.165, 6.612], [5.157, 7.131, 2.548], [6.131, 6.048, 4.613], [1.134, 0.686, 7.899], [7.031, 5.667, 10.784], [6.218, 9.955, 3.538], [4.095, 1.843, 1.138], [10.254, 7.404, 10.658], [10.325, 2.606, 1.312], [10.624, 7.868, 2.285], [8.493, 5.05, 6.051], [8.647, 6.018, 2.068], [5.405, 9.048, 8.993], [8.966, 10.669, 4.876], [1.99, 2.25, 2.863], [9.38, 9.277, 7.296], [8.133, 8.468, 2.696], [3.871, 0.358, 9.316], [1.349, 8.552, 4.015], [8.474, 9.004, 0.426], [6.186, 0.494, 0.401], [0.861, 9.261, 9.615], [10.177, 2.835, 4.236], [8.847, 7.613, 4.992], [1.287, 2.585, 9.967], [8.807, 0.468, 2.127], [7.548, 10.661, 8.87], [5.429, 4.131, 6.464], [9.914, 0.493, 10.214], [4.36, 6.825, 10.585], [6.459, 1.621, 2.9], [4.285, 2.685, 4.37], [3.938, 7.97, 5.293], [7.092, 2.924, 0.227], [2.515, 7.443, 1.727], [0.53, 5.091, 2.232], [0.787, 10.614, 1.577], [0.261, 5.944, 4.714], [6.58, 8.643, 6.354], [5.857, 8.711, 0.64], [3.556, 9.62, 0.754], [3.625, 10.651, 3.791], [2.676, 4.069, 0.797], [4.344, 4.221, 9.257], [3.498, 2.197, 7.468], [5.272, 6.476, 8.098], [3.076, 5.362, 3.755], [3.744, 10.168, 6.907], [1.499, 5.616, 9.805]], "Sn": [[2.2, 9.806, 8.332], [10.609, 1.829, 8.852], [8.667, 3.314, 7.17], [5.304, 0.838, 4.312], [6.274, 7.273, 9.787], [3.329, 5.997, 9.015], [3.429, 3.62, 2.569], [3.524, 3.587, 6.096], [0.672, 4.029, 0.531], [2.538, 9.636, 5.145], [1.362, 6.654, 3.185], [7.238, 9.988, 1.693], [4.794, 8.259, 7.204]]}}, "run_times": ["r²SCAN response to a field in our DFT code, 4 runs (96 to 104 atoms): 25 to 27 s each on one H100."]}